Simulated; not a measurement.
{"material": "R-3m PtCoO₂(01-12) on P6/mmm TaB₂(10-11)", "family": "joints between two conductors", "design": {"substrate": "TaB2", "film": "PtCoO2", "fit": 1}, "method": "One abrupt interface between two stoichiometric slabs in vacuum, at 0 K, with the film strained to the substrate. Indices are on the axes of each space group's standard setting. Each crystal was relaxed beforehand in r²SCAN+rVV10 in VASP. The learned potential PET-MAD ranked its faces and endings, and with D3 chose the arrangement, and but for magnetic metals and some other magnets set the film's thinning and inner displacements and each slab's far face, which DFT holds as they are. r²SCAN+rVV10 in our DFT code (PAW, 480 eV, dipole correction) relaxed up to 6 Å on each side of the interface, and the same atoms of each slab alone, for up to three pairs of endings. The values are those of the pair with the highest work of separation less the cost of its two cuts, which is the potential's less what the bare slabs gain in DFT.", "check_against_measurements": {"summary": "The works were compared with published values for 30 pairs. The 6 pairs of solid elements, whose values rest on estimated surface energies, were 0.27 J/m² off (root mean square), but the 24 of a metal on a carbide, nitride or boride, mostly measured as liquid drops and then raised by 28% (the median by which the solid metals' calculated surface energies exceed their liquids' measured surface tensions), were 1.3 J/m² too high on average, and their differences hardly beat predicting none (1.15 against 1.26 J/m²). The work functions of 41 faces, nearly all of elements, were 0.31 eV off, and 0.11 eV too low on average. Works between other compounds, and the distance, are unchecked. About a fifth of the library was added after this comparison: most of its magnets, ordered alloys and semimetals, every crystal of over 24 atoms, and those with Pr, Nd or a noble gas.", "properties": {"work of separation": {"bar": "missed, with an error in a change of 1.18 J/m², against a bar of 0.45 and 1.44 for predicting no change", "least_change_taken_as_resolved": "1.45 J/m²"}, "contact potential": {"bar": "missed, with an error in a change of 0.41 eV, against a bar of 0.30 and 0.82 for predicting no change", "least_change_taken_as_resolved": "0.45 eV"}}}, "warnings": ["Nothing tests how far the two crystals would react in time, or whether this interface could be grown. Other faces, endings or oxygen contents can give very different values."], "substrate": {"formula": "TaB2", "space_group": "P6/mmm", "lattice_lengths_A": [3.082, 3.082, 3.31], "face": "(10-11)", "cells_in_the_ending": 1, "outer_planes_before_relaxing": "B, Ta at 0.3 Å, B at 0.7 Å, B at 2.1 Å", "on_the_relaxed_bare_face": "each element's outermost atom lies at a depth of 0.0 Å for B and 0.4 Å for Ta", "bare_work_function_eV": 4.5}, "film": {"formula": "PtCoO2", "space_group": "R-3m", "lattice_lengths_A": [2.815, 2.815, 17.819], "face": "(01-12)", "cells_in_the_ending": 1, "outer_planes_before_relaxing": "O, PtCo at 0.5 Å, O at 1.1 Å, O at 2.4 Å", "on_the_relaxed_bare_face": "each element's outermost atom lies at a depth of 0.0 Å for O, 0.5 Å for Co and 0.6 Å for Pt", "note": "The lattice lengths are the unstrained crystal's, and the bare levels the strained film's.", "bare_work_function_eV": 5.07}, "fit": "3 cells of PtCoO₂(01-12) on 4 of TaB₂(10-11), with [01-1-1] along [1-210], in 52.4 Å² and 132 atoms; the film is strained by +0.7% and +0.1% in the plane and −0.1% along its normal", "values": {"work_of_separation_J_per_m2": 2.26, "shortest_distance_across_A": 1.49, "contact_potential_eV": 0.56}, "standard_errors": {}, "definitions": {"work_of_separation_J_per_m2": "The energy to part the interface into two relaxed slabs, with the film still strained.", "shortest_distance_across_A": "The shortest distance between an atom of the substrate and one of the film.", "contact_potential_eV": "The film's work function less the substrate's, on the bare faces that join."}, "search": ["the learned potential PET-MAD, with D3's dispersion, relaxed 32 placings, and has a work of separation of 2.65 J/m² for this one", "TaB₂ ends, before relaxing and in one cell of its face, in B, Ta at 0.3 Å, B at 0.7 Å, B at 2.1 Å", "PtCoO₂ ends, before relaxing and in one cell of its face, in O, PtCo at 0.5 Å, O at 1.1 Å, O at 2.4 Å"], "other_endings": [], "bonding": "shortest distance across 1.49 Å (O–B, the film's atom first); contacts within 1.17 times their covalent radii and 0.7 Å of both atoms' shortest: O–B 1.9 per nm² at 1.49 Å, O–Ta 3.8 per nm² at 2.09–2.35 Å, Co–B 1.9 per nm² at 2.10 Å, Pt–B 1.9 per nm² at 2.36 Å, Co–Ta 3.8 per nm² at 2.61–3.12 Å, Pt–Ta 3.8 per nm² at 2.71–2.90 Å", "structure": {"cell_A": [[-6.164, 0.0, 0.0], [0.0, -8.505, 0.0], [0.0, 0.0, 36.0]], "symbols": "B Ta B B Ta B B Ta B B Ta B B Ta B B Ta B B Ta B B Ta B B Ta B B Ta B B Ta B B Ta B B Ta B B Ta B B Ta B B Ta B B Ta B B Ta B B Ta B B Ta B B Ta B B Ta B B Ta B B Ta B O Co Pt O O Co Pt O O Co Pt O O Co Pt O O Co Pt O O Co Pt O O Co Pt O O Co Pt O O Co Pt O O Co Pt O O Co Pt O O Co Pt O O Co Pt O O Co Pt O O Co Pt O", "substrate_atoms": 72, "positions_from_the_learned_potential_A": [[-4.62, -2.41, 6.54], [-3.08, -4.19, 6.95], [-3.08, -1.76, 6.82], [-3.08, -0.67, 8.58], [-4.62, -2.48, 8.94], [-4.62, -0.07, 9.26], [-3.08, -3.18, 10.65], [-3.08, -0.77, 11.0], [-4.62, -2.62, 11.34], [-4.62, -1.5, 12.73], [-3.08, -3.36, 13.07], [-3.08, -0.95, 13.42], [-4.62, -4.07, 14.81], [-4.61, -1.67, 15.15], [-3.07, -3.5, 15.5], [-3.05, -2.39, 16.94], [-4.63, -4.19, 17.16], [-4.58, -1.79, 17.59], [-1.54, -2.41, 6.54], [-6.16, -4.19, 6.95], [-6.16, -1.76, 6.82], [-6.16, -0.67, 8.58], [-1.54, -2.48, 8.94], [-1.54, -0.07, 9.26], [-6.16, -3.18, 10.65], [-6.16, -0.77, 11.0], [-1.54, -2.62, 11.34], [-1.54, -1.5, 12.73], [-6.16, -3.35, 13.07], [-6.16, -0.95, 13.43], [-1.54, -4.06, 14.78], [-1.53, -1.66, 15.14], [-6.16, -3.48, 15.5], [-6.13, -2.37, 16.97], [-1.51, -4.26, 17.16], [-1.51, -1.87, 17.65], [-3.08, -6.67, 6.54], [-1.54, -8.45, 6.95], [-1.54, -6.01, 6.82], [-1.54, -4.92, 8.58], [-3.08, -6.73, 8.94], [-3.08, -4.33, 9.26], [-1.54, -7.43, 10.65], [-1.54, -5.02, 11.0], [-3.08, -6.87, 11.34], [-3.08, -5.76, 12.73], [-1.54, -7.61, 13.06], [-1.54, -5.2, 13.41], [-3.09, -8.32, 14.79], [-3.09, -5.91, 15.13], [-1.56, -7.75, 15.49], [-1.59, -6.59, 16.87], [-3.11, -8.48, 17.14], [-3.15, -6.13, 17.65], [-6.16, -6.67, 6.54], [-4.62, -8.45, 6.95], [-4.62, -6.01, 6.82], [-4.62, -4.92, 8.58], [-6.16, -6.73, 8.94], [-6.16, -4.33, 9.26], [-4.62, -7.43, 10.65], [-4.62, -5.02, 11.0], [-6.16, -6.87, 11.34], [-0.0, -5.76, 12.73], [-4.62, -7.6, 13.06], [-4.62, -5.19, 13.42], [-0.01, -8.32, 14.81], [-0.0, -5.9, 15.13], [-4.63, -7.76, 15.49], [-4.63, -6.64, 16.91], [-0.05, -8.42, 17.2], [-6.14, -6.08, 17.48], [-2.65, -2.02, 29.46], [-3.73, -0.6, 28.96], [-0.77, -2.02, 28.91], [-4.96, -2.02, 28.51], [-3.33, -0.6, 27.15], [-4.48, -2.02, 26.66], [-1.39, -0.61, 26.62], [-5.62, -0.6, 26.13], [-3.97, -2.02, 24.83], [-5.11, -0.61, 24.32], [-2.03, -2.02, 24.32], [-0.09, -2.03, 23.81], [-4.62, -0.61, 22.5], [-5.77, -2.04, 22.0], [-2.68, -0.62, 22.01], [-0.75, -0.61, 21.54], [-5.29, -2.05, 20.2], [-0.19, -0.64, 19.67], [-3.42, -2.0, 19.63], [-1.41, -1.99, 19.11], [-2.65, -4.86, 29.46], [-3.73, -3.44, 28.96], [-0.77, -4.85, 28.91], [-4.96, -4.86, 28.51], [-3.33, -3.44, 27.15], [-4.48, -4.86, 26.66], [-1.39, -3.44, 26.62], [-5.62, -3.44, 26.13], [-3.97, -4.86, 24.83], [-5.11, -3.44, 24.32], [-2.03, -4.86, 24.32], [-0.09, -4.86, 23.79], [-4.62, -3.45, 22.49], [-5.76, -4.87, 21.96], [-2.69, -3.45, 21.96], [-0.76, -3.45, 21.46], [-5.26, -4.88, 20.1], [-0.22, -3.46, 19.59], [-3.33, -4.87, 19.57], [-1.37, -4.82, 19.15], [-2.65, -7.69, 29.46], [-3.73, -6.27, 28.96], [-0.77, -7.69, 28.91], [-4.96, -7.69, 28.51], [-3.33, -6.27, 27.15], [-4.48, -7.69, 26.66], [-1.39, -6.28, 26.62], [-5.62, -6.27, 26.13], [-3.97, -7.69, 24.83], [-5.11, -6.28, 24.32], [-2.03, -7.69, 24.32], [-0.09, -7.69, 23.8], [-4.61, -6.27, 22.49], [-5.76, -7.69, 21.98], [-2.66, -6.26, 22.0], [-0.74, -6.28, 21.46], [-5.22, -7.69, 20.13], [-0.23, -6.3, 19.54], [-3.24, -7.7, 19.68], [-1.27, -7.81, 19.09]], "relaxed_positions_A": [[-4.62, -2.41, 6.54], [-3.08, -4.19, 6.95], [-3.08, -1.76, 6.82], [-3.08, -0.67, 8.58], [-4.62, -2.48, 8.94], [-4.62, -0.07, 9.26], [-3.08, -3.18, 10.65], [-3.08, -0.77, 11.0], [-4.62, -2.62, 11.34], [-4.62, -1.5, 12.73], [-3.1, -3.35, 13.07], [-3.09, -0.94, 13.42], [-4.62, -4.03, 14.83], [-4.63, -1.65, 15.14], [-3.07, -3.47, 15.54], [-3.06, -2.35, 17.05], [-4.61, -4.17, 17.17], [-4.62, -1.74, 17.58], [-1.54, -2.41, 6.54], [-6.16, -4.19, 6.95], [-6.16, -1.76, 6.82], [-6.16, -0.67, 8.58], [-1.54, -2.48, 8.94], [-1.54, -0.07, 9.26], [-6.16, -3.18, 10.65], [-6.16, -0.77, 11.0], [-1.54, -2.62, 11.34], [-1.54, -1.5, 12.73], [-6.16, -3.35, 13.07], [-6.16, -0.94, 13.43], [-1.54, -4.02, 14.79], [-1.55, -1.63, 15.08], [-6.17, -3.46, 15.53], [-6.16, -2.35, 17.02], [-1.52, -4.22, 17.18], [-1.51, -1.85, 17.76], [-3.08, -6.67, 6.54], [-1.54, -8.45, 6.95], [-1.54, -6.01, 6.82], [-1.54, -4.92, 8.58], [-3.08, -6.73, 8.94], [-3.08, -4.33, 9.26], [-1.54, -7.43, 10.65], [-1.54, -5.02, 11.0], [-3.08, -6.87, 11.34], [-3.08, -5.76, 12.73], [-1.54, -7.6, 13.07], [-1.54, -5.19, 13.43], [-3.1, -8.29, 14.79], [-3.09, -5.88, 15.13], [-1.57, -7.73, 15.52], [-1.59, -6.57, 16.91], [-3.12, -8.46, 17.14], [-3.14, -6.12, 17.7], [-6.16, -6.67, 6.54], [-4.62, -8.45, 6.95], [-4.62, -6.01, 6.82], [-4.62, -4.92, 8.58], [-6.16, -6.73, 8.94], [-6.16, -4.33, 9.26], [-4.62, -7.43, 10.65], [-4.62, -5.02, 11.0], [-6.16, -6.87, 11.34], [0.0, -5.76, 12.73], [-4.62, -7.59, 13.06], [-4.63, -5.19, 13.43], [-0.01, -8.29, 14.83], [-0.01, -5.86, 15.15], [-4.64, -7.74, 15.51], [-4.64, -6.62, 16.97], [-0.08, -8.42, 17.21], [-6.14, -6.06, 17.51], [-2.63, -2.0, 29.52], [-3.7, -0.58, 29.02], [-0.74, -2.0, 28.98], [-4.94, -2.0, 28.57], [-3.31, -0.58, 27.22], [-4.45, -2.0, 26.73], [-1.37, -0.58, 26.68], [-5.59, -0.58, 26.19], [-3.94, -2.0, 24.9], [-5.08, -0.58, 24.38], [-2.0, -2.0, 24.38], [-0.07, -2.0, 23.88], [-4.58, -0.59, 22.57], [-5.74, -2.01, 22.07], [-2.63, -0.57, 22.09], [-0.7, -0.57, 21.58], [-5.22, -2.04, 20.29], [-0.12, -0.62, 19.72], [-3.31, -1.97, 19.84], [-1.36, -1.97, 19.23], [-2.63, -4.83, 29.52], [-3.7, -3.42, 29.02], [-0.74, -4.83, 28.98], [-4.94, -4.83, 28.57], [-3.31, -3.42, 27.22], [-4.45, -4.84, 26.73], [-1.37, -3.42, 26.68], [-5.59, -3.42, 26.19], [-3.94, -4.84, 24.9], [-5.08, -3.42, 24.38], [-2.0, -4.84, 24.38], [-0.07, -4.84, 23.86], [-4.59, -3.43, 22.57], [-5.73, -4.85, 22.02], [-2.65, -3.44, 22.05], [-0.72, -3.43, 21.53], [-5.23, -4.86, 20.18], [-0.17, -3.42, 19.67], [-3.28, -4.83, 19.66], [-1.35, -4.76, 19.2], [-2.63, -7.67, 29.52], [-3.7, -6.25, 29.02], [-0.74, -7.67, 28.98], [-4.94, -7.67, 28.57], [-3.31, -6.25, 27.22], [-4.45, -7.67, 26.73], [-1.37, -6.25, 26.68], [-5.59, -6.25, 26.19], [-3.94, -7.67, 24.9], [-5.08, -6.25, 24.38], [-2.0, -7.67, 24.38], [-0.07, -7.67, 23.86], [-4.57, -6.25, 22.56], [-5.71, -7.66, 22.03], [-2.62, -6.24, 22.08], [-0.7, -6.26, 21.52], [-5.16, -7.65, 20.2], [-0.2, -6.27, 19.59], [-3.17, -7.69, 19.74], [-1.22, -7.79, 19.16]], "largest_force_eV_per_A": 0.06}, "run_times": ["structure search with the learned potential PET-MAD and D3 (132 atoms): 322 s on 16 vCPUs (AMD EPYC).", "r²SCAN+rVV10 relaxation of a slab in our DFT code, 3 runs (60 to 132 atoms): 45 to 1,412 s each on 16 vCPUs (AMD EPYC, Intel Xeon).", "r²SCAN+rVV10 single point of a slab in our DFT code, 3 runs (60 to 132 atoms): 31 to 240 s each on 16 vCPUs (AMD EPYC)."]}